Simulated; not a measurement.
{"series": "On α-AlF₃(11-20), HL hands one L to one Al atom, and leaves with one of the surface's halogen atoms", "what_changes": "the ligand L", "about": "These values are gathered from the members' own records, and the series may have further members that aren't given here. A pair of members is compared in the methods that have both. The methods disagree on it if two put it in opposite orders, each by more than any stated margin, and it's otherwise too close to tell if one is within that margin. Signs are counted likewise. A percentage is null where the mean size is within the margin. Agreement between methods doesn't show that they're right.", "quantities": [{"quantity": "the barrier from the lowest earlier minimum on the surface to the saddle, in eV", "methods_and_checks": ["A model of a step in thermal atomic layer etching. Materials and reagents are varied systematically, so this pair needn't be a known or workable etch. A star marks what is bound to the surface. Each gas is the one written molecule, though some would condense or form dimers, as those of Al and Ga do strongly. Plane-wave PAW DFT on slabs in the DFT code, with no zero-point terms. A learned potential proposed the structures, r²SCAN+rVV10 converged them, and any other method is a single point on those. This sort missed our check against the temperatures at which chlorosilanes begin to exchange Cl for F on fluoride powders, which tests only an order. Over 14 cases, the path's highest point over the free reagent in r²SCAN+rVV10 put 16 of 22 like pairs (73%) in the measured order, where the mark was 75% and chance gives 50%. No other reagent or sort of surface was tested. Si(CH₃)₄, which doesn't react, lay above SiCl₄ on 5 of the 5 fluorides that have both values, where the mark was 5 of 6. No single step's measured barrier was found. RPBE has no dispersion term, so can put a state that dispersion binds, as it does a large adsorbed molecule, far too high. The methods' agreement is therefore also counted without it. A search with twice the effort and another seed led DFT to a highest saddle or a product over 0.1 eV lower in 8 of 28 repeated cases (by up to 1.19 eV), and to another sort of outcome in 3. On bare oxides alone, it found a lower one in 4 of 7. "], "members": [{"member": "Cl", "note": "F* + HCl → Cl* + HF. H goes to a terminal F of the same Al atom. In r²SCAN+rVV10 this path's own products lie 0.7 eV above the saddle.", "r²SCAN+rVV10": 0.46, "HSE06-D3(BJ)": 0.48, "rev-vdW-DF2": 0.45, "RPBE": 0.47, "ωB97M-V": 0.52}, {"member": "I", "note": "F* + HI → I* + HF. H goes to a terminal F of the same Al atom. In r²SCAN+rVV10 this path's own products lie 0.5 eV above the saddle.", "r²SCAN+rVV10": 0.45, "HSE06-D3(BJ)": 0.47, "rev-vdW-DF2": 0.45, "RPBE": 0.45, "ωB97M-V": 0.59}, {"member": "acac", "note": "F* + Hacac → acac* + HF. acac is acetylacetonate. H goes to a terminal F of the same Al atom. In r²SCAN+rVV10 this path's own products lie 0.7 eV above the saddle. Its path's highest saddle is another motion's."}, {"member": "hfac", "note": "F* + Hhfac → hfac* + HF. hfac is hexafluoroacetylacetonate. H goes to a terminal F of the same Al atom. Its own record lists a doubt.", "r²SCAN+rVV10": 1.34, "HSE06-D3(BJ)": 1.4, "rev-vdW-DF2": 1.35, "RPBE": 1.25, "ωB97M-V": 1.34}], "agreement": {"margin": 0.03, "all methods but RPBE": {"on_each_member's_sign": {"agree": 3, "disagree": 0}, "on_each_pair's_order": {"agree": 2, "disagree": 0, "too_close_to_tell": 1}}, "all methods": {"on_each_member's_sign": {"agree": 3, "disagree": 0}, "on_each_pair's_order": {"agree": 2, "disagree": 0, "too_close_to_tell": 1}}, "HSE06-D3(BJ) against r²SCAN+rVV10": {"on_each_member's_sign": {"agree": 3, "disagree": 0}, "on_each_pair's_order": {"agree": 2, "disagree": 0, "too_close_to_tell": 1}, "mean_difference": 0.0333, "mean_absolute_difference_as_percent_of_the_mean_size": 4.4, "mean_absolute_difference_in_changes_between_members_as_percent_of_their_mean_size": 4.5}, "rev-vdW-DF2 against r²SCAN+rVV10": {"on_each_member's_sign": {"agree": 3, "disagree": 0}, "on_each_pair's_order": {"agree": 2, "disagree": 0, "too_close_to_tell": 1}, "mean_difference": 0.0, "mean_absolute_difference_as_percent_of_the_mean_size": 0.9, "mean_absolute_difference_in_changes_between_members_as_percent_of_their_mean_size": 2.2}, "ωB97M-V against r²SCAN+rVV10": {"on_each_member's_sign": {"agree": 3, "disagree": 0}, "on_each_pair's_order": {"agree": 2, "disagree": 0, "too_close_to_tell": 1}, "mean_difference": 0.0667, "mean_absolute_difference_as_percent_of_the_mean_size": 8.9, "mean_absolute_difference_in_changes_between_members_as_percent_of_their_mean_size": 15.7}, "RPBE against r²SCAN+rVV10": {"on_each_member's_sign": {"agree": 3, "disagree": 0}, "on_each_pair's_order": {"agree": 2, "disagree": 0, "too_close_to_tell": 1}, "mean_difference": -0.0267, "mean_absolute_difference_as_percent_of_the_mean_size": 4.4, "mean_absolute_difference_in_changes_between_members_as_percent_of_their_mean_size": 11.2}}}, {"quantity": "the largest rise on the whole way from the reactants to the products, any desorption included, in eV", "methods_and_checks": ["A model of a step in thermal atomic layer etching. Materials and reagents are varied systematically, so this pair needn't be a known or workable etch. A star marks what is bound to the surface. Each gas is the one written molecule, though some would condense or form dimers, as those of Al and Ga do strongly. Plane-wave PAW DFT on slabs in the DFT code, with no zero-point terms. A learned potential proposed the structures, r²SCAN+rVV10 converged them, and any other method is a single point on those. This sort missed our check against the temperatures at which chlorosilanes begin to exchange Cl for F on fluoride powders, which tests only an order. Over 14 cases, the path's highest point over the free reagent in r²SCAN+rVV10 put 16 of 22 like pairs (73%) in the measured order, where the mark was 75% and chance gives 50%. No other reagent or sort of surface was tested. Si(CH₃)₄, which doesn't react, lay above SiCl₄ on 5 of the 5 fluorides that have both values, where the mark was 5 of 6. No single step's measured barrier was found. RPBE has no dispersion term, so can put a state that dispersion binds, as it does a large adsorbed molecule, far too high. The methods' agreement is therefore also counted without it. A search with twice the effort and another seed led DFT to a highest saddle or a product over 0.1 eV lower in 8 of 28 repeated cases (by up to 1.19 eV), and to another sort of outcome in 3. On bare oxides alone, it found a lower one in 4 of 7. "], "members": [{"member": "Cl", "note": "F* + HCl → Cl* + HF. H goes to a terminal F of the same Al atom. In r²SCAN+rVV10 this path's own products lie 0.7 eV above the saddle.", "r²SCAN+rVV10": 1.31, "HSE06-D3(BJ)": 1.12, "rev-vdW-DF2": 1.11, "RPBE": 0.66, "ωB97M-V": 1.19}, {"member": "I", "note": "F* + HI → I* + HF. H goes to a terminal F of the same Al atom. In r²SCAN+rVV10 this path's own products lie 0.5 eV above the saddle. In r²SCAN+rVV10 it is the leaving molecule's desorption (with any later settling of the surface), after the exchange, from the most strongly bound state that a separate search found, into which no path was calculated. Along the path alone it's 1.09 eV.", "r²SCAN+rVV10": 1.37, "HSE06-D3(BJ)": 1.17, "rev-vdW-DF2": 1.18, "RPBE": 0.76, "ωB97M-V": 1.25}, {"member": "acac", "note": "F* + Hacac → acac* + HF. acac is acetylacetonate. H goes to a terminal F of the same Al atom. In r²SCAN+rVV10 this path's own products lie 0.7 eV above the saddle. Its path ends far above the lowest product."}, {"member": "hfac", "note": "F* + Hhfac → hfac* + HF. hfac is hexafluoroacetylacetonate. H goes to a terminal F of the same Al atom. A rearrangement probably hides the desorption's cost, so it may be far too low. Its own record lists a doubt.", "r²SCAN+rVV10": 1.34, "HSE06-D3(BJ)": 1.4, "rev-vdW-DF2": 1.35, "RPBE": 1.25, "ωB97M-V": 1.34}], "agreement": {"margin": 0.03, "all methods but RPBE": {"on_each_member's_sign": {"agree": 3, "disagree": 0}, "on_each_pair's_order": {"agree": 1, "disagree": 0, "too_close_to_tell": 2}}, "all methods": {"on_each_member's_sign": {"agree": 3, "disagree": 0}, "on_each_pair's_order": {"agree": 1, "disagree": 0, "too_close_to_tell": 2}}, "HSE06-D3(BJ) against r²SCAN+rVV10": {"on_each_member's_sign": {"agree": 3, "disagree": 0}, "on_each_pair's_order": {"agree": 1, "disagree": 0, "too_close_to_tell": 2}, "mean_difference": -0.11, "mean_absolute_difference_as_percent_of_the_mean_size": 11.2, "mean_absolute_difference_in_changes_between_members_as_percent_of_their_mean_size": 433.3}, "rev-vdW-DF2 against r²SCAN+rVV10": {"on_each_member's_sign": {"agree": 3, "disagree": 0}, "on_each_pair's_order": {"agree": 1, "disagree": 0, "too_close_to_tell": 2}, "mean_difference": -0.127, "mean_absolute_difference_as_percent_of_the_mean_size": 10.0, "mean_absolute_difference_in_changes_between_members_as_percent_of_their_mean_size": 350.0}, "ωB97M-V against r²SCAN+rVV10": {"on_each_member's_sign": {"agree": 3, "disagree": 0}, "on_each_pair's_order": {"agree": 1, "disagree": 0, "too_close_to_tell": 2}, "mean_difference": -0.08, "mean_absolute_difference_as_percent_of_the_mean_size": 6.0, "mean_absolute_difference_in_changes_between_members_as_percent_of_their_mean_size": 200.0}, "RPBE against r²SCAN+rVV10": {"on_each_member's_sign": {"agree": 3, "disagree": 0}, "on_each_pair's_order": {"agree": 1, "disagree": 0, "too_close_to_tell": 2}, "mean_difference": -0.45, "mean_absolute_difference_as_percent_of_the_mean_size": 33.6, "mean_absolute_difference_in_changes_between_members_as_percent_of_their_mean_size": 933.3}}}, {"quantity": "the saddle's energy from the gas, in eV", "methods_and_checks": ["A model of a step in thermal atomic layer etching. Materials and reagents are varied systematically, so this pair needn't be a known or workable etch. A star marks what is bound to the surface. Each gas is the one written molecule, though some would condense or form dimers, as those of Al and Ga do strongly. Plane-wave PAW DFT on slabs in the DFT code, with no zero-point terms. A learned potential proposed the structures, r²SCAN+rVV10 converged them, and any other method is a single point on those. This sort missed our check against the temperatures at which chlorosilanes begin to exchange Cl for F on fluoride powders, which tests only an order. Over 14 cases, the path's highest point over the free reagent in r²SCAN+rVV10 put 16 of 22 like pairs (73%) in the measured order, where the mark was 75% and chance gives 50%. No other reagent or sort of surface was tested. Si(CH₃)₄, which doesn't react, lay above SiCl₄ on 5 of the 5 fluorides that have both values, where the mark was 5 of 6. No single step's measured barrier was found. RPBE has no dispersion term, so can put a state that dispersion binds, as it does a large adsorbed molecule, far too high. The methods' agreement is therefore also counted without it. A search with twice the effort and another seed led DFT to a highest saddle or a product over 0.1 eV lower in 8 of 28 repeated cases (by up to 1.19 eV), and to another sort of outcome in 3. On bare oxides alone, it found a lower one in 4 of 7. "], "members": [{"member": "Cl", "note": "F* + HCl → Cl* + HF. H goes to a terminal F of the same Al atom. In r²SCAN+rVV10 this path's own products lie 0.7 eV above the saddle.", "r²SCAN+rVV10": -0.39, "HSE06-D3(BJ)": -0.28, "rev-vdW-DF2": -0.25, "RPBE": 0.22, "ωB97M-V": -0.22}, {"member": "I", "note": "F* + HI → I* + HF. H goes to a terminal F of the same Al atom. In r²SCAN+rVV10 this path's own products lie 0.5 eV above the saddle.", "r²SCAN+rVV10": -0.17, "HSE06-D3(BJ)": -0.16, "rev-vdW-DF2": -0.05, "RPBE": 0.41, "ωB97M-V": 0.01}, {"member": "acac", "note": "F* + Hacac → acac* + HF. acac is acetylacetonate. H goes to a terminal F of the same Al atom. In r²SCAN+rVV10 this path's own products lie 0.7 eV above the saddle. Its path's highest saddle is another motion's."}, {"member": "hfac", "note": "F* + Hhfac → hfac* + HF. hfac is hexafluoroacetylacetonate. H goes to a terminal F of the same Al atom. Its own record lists a doubt.", "r²SCAN+rVV10": -0.55, "HSE06-D3(BJ)": -0.18, "rev-vdW-DF2": -0.16, "RPBE": 0.97, "ωB97M-V": -0.53}], "agreement": {"margin": 0.03, "all methods but RPBE": {"on_each_member's_sign": {"agree": 2, "disagree": 0, "too_close_to_tell": 1}, "on_each_pair's_order": {"agree": 1, "disagree": 1, "too_close_to_tell": 1}}, "all methods": {"on_each_member's_sign": {"agree": 0, "disagree": 3}, "on_each_pair's_order": {"agree": 1, "disagree": 2}}, "HSE06-D3(BJ) against r²SCAN+rVV10": {"on_each_member's_sign": {"agree": 3, "disagree": 0}, "on_each_pair's_order": {"agree": 1, "disagree": 1, "too_close_to_tell": 1}, "mean_difference": 0.163, "mean_absolute_difference_as_percent_of_the_mean_size": 44.1, "mean_absolute_difference_in_changes_between_members_as_percent_of_their_mean_size": 94.7}, "rev-vdW-DF2 against r²SCAN+rVV10": {"on_each_member's_sign": {"agree": 3, "disagree": 0}, "on_each_pair's_order": {"agree": 2, "disagree": 1}, "mean_difference": 0.217, "mean_absolute_difference_as_percent_of_the_mean_size": 58.6, "mean_absolute_difference_in_changes_between_members_as_percent_of_their_mean_size": 71.1}, "ωB97M-V against r²SCAN+rVV10": {"on_each_member's_sign": {"agree": 2, "disagree": 0, "too_close_to_tell": 1}, "on_each_pair's_order": {"agree": 3, "disagree": 0}, "mean_difference": 0.123, "mean_absolute_difference_as_percent_of_the_mean_size": 33.3, "mean_absolute_difference_in_changes_between_members_as_percent_of_their_mean_size": 42.1}, "RPBE against r²SCAN+rVV10": {"on_each_member's_sign": {"agree": 0, "disagree": 3}, "on_each_pair's_order": {"agree": 1, "disagree": 2}, "mean_difference": 0.903, "mean_absolute_difference_as_percent_of_the_mean_size": 244.1, "mean_absolute_difference_in_changes_between_members_as_percent_of_their_mean_size": 247.4}}}, {"quantity": "the adsorption energy, in eV", "methods_and_checks": ["A model of a step in thermal atomic layer etching. Materials and reagents are varied systematically, so this pair needn't be a known or workable etch. A star marks what is bound to the surface. Each gas is the one written molecule, though some would condense or form dimers, as those of Al and Ga do strongly. Plane-wave PAW DFT on slabs in the DFT code, with no zero-point terms. A learned potential proposed the structures, r²SCAN+rVV10 converged them, and any other method is a single point on those. This sort missed our check against the temperatures at which chlorosilanes begin to exchange Cl for F on fluoride powders, which tests only an order. Over 14 cases, the path's highest point over the free reagent in r²SCAN+rVV10 put 16 of 22 like pairs (73%) in the measured order, where the mark was 75% and chance gives 50%. No other reagent or sort of surface was tested. Si(CH₃)₄, which doesn't react, lay above SiCl₄ on 5 of the 5 fluorides that have both values, where the mark was 5 of 6. No single step's measured barrier was found. RPBE has no dispersion term, so can put a state that dispersion binds, as it does a large adsorbed molecule, far too high. The methods' agreement is therefore also counted without it. A search with twice the effort and another seed led DFT to a highest saddle or a product over 0.1 eV lower in 8 of 28 repeated cases (by up to 1.19 eV), and to another sort of outcome in 3. On bare oxides alone, it found a lower one in 4 of 7. "], "members": [{"member": "Cl", "note": "F* + HCl → Cl* + HF.", "r²SCAN+rVV10": -0.85, "HSE06-D3(BJ)": -0.76, "rev-vdW-DF2": -0.71, "RPBE": -0.25, "ωB97M-V": -0.73}, {"member": "I", "note": "F* + HI → I* + HF.", "r²SCAN+rVV10": -0.62, "HSE06-D3(BJ)": -0.62, "rev-vdW-DF2": -0.5, "RPBE": -0.04, "ωB97M-V": -0.58}, {"member": "acac", "note": "F* + Hacac → acac* + HF. acac is acetylacetonate. Its own record lists a doubt.", "r²SCAN+rVV10": -2.48, "HSE06-D3(BJ)": -2.27, "rev-vdW-DF2": -2.12, "RPBE": -0.96, "ωB97M-V": -2.45}, {"member": "hfac", "note": "F* + Hhfac → hfac* + HF. hfac is hexafluoroacetylacetonate. Its own record lists a doubt.", "r²SCAN+rVV10": -1.89, "HSE06-D3(BJ)": -1.59, "rev-vdW-DF2": -1.51, "RPBE": -0.28, "ωB97M-V": -1.86}], "agreement": {"margin": 0.03, "all methods but RPBE": {"on_each_member's_sign": {"agree": 4, "disagree": 0}, "on_each_pair's_order": {"agree": 6, "disagree": 0}}, "all methods": {"on_each_member's_sign": {"agree": 4, "disagree": 0}, "on_each_pair's_order": {"agree": 5, "disagree": 0, "too_close_to_tell": 1}}, "HSE06-D3(BJ) against r²SCAN+rVV10": {"on_each_member's_sign": {"agree": 4, "disagree": 0}, "on_each_pair's_order": {"agree": 6, "disagree": 0}, "mean_difference": 0.15, "mean_absolute_difference_as_percent_of_the_mean_size": 10.3, "mean_absolute_difference_in_changes_between_members_as_percent_of_their_mean_size": 15.4}, "rev-vdW-DF2 against r²SCAN+rVV10": {"on_each_member's_sign": {"agree": 4, "disagree": 0}, "on_each_pair's_order": {"agree": 6, "disagree": 0}, "mean_difference": 0.25, "mean_absolute_difference_as_percent_of_the_mean_size": 17.1, "mean_absolute_difference_in_changes_between_members_as_percent_of_their_mean_size": 15.1}, "ωB97M-V against r²SCAN+rVV10": {"on_each_member's_sign": {"agree": 4, "disagree": 0}, "on_each_pair's_order": {"agree": 6, "disagree": 0}, "mean_difference": 0.055, "mean_absolute_difference_as_percent_of_the_mean_size": 3.8, "mean_absolute_difference_in_changes_between_members_as_percent_of_their_mean_size": 4.2}, "RPBE against r²SCAN+rVV10": {"on_each_member's_sign": {"agree": 4, "disagree": 0}, "on_each_pair's_order": {"agree": 5, "disagree": 0, "too_close_to_tell": 1}, "mean_difference": 1.08, "mean_absolute_difference_as_percent_of_the_mean_size": 73.8, "mean_absolute_difference_in_changes_between_members_as_percent_of_their_mean_size": 60.6}}}, {"quantity": "the reaction energy, in eV", "methods_and_checks": ["A model of a step in thermal atomic layer etching. Materials and reagents are varied systematically, so this pair needn't be a known or workable etch. A star marks what is bound to the surface. Each gas is the one written molecule, though some would condense or form dimers, as those of Al and Ga do strongly. Plane-wave PAW DFT on slabs in the DFT code, with no zero-point terms. A learned potential proposed the structures, r²SCAN+rVV10 converged them, and any other method is a single point on those. This sort missed our check against the temperatures at which chlorosilanes begin to exchange Cl for F on fluoride powders, which tests only an order. Over 14 cases, the path's highest point over the free reagent in r²SCAN+rVV10 put 16 of 22 like pairs (73%) in the measured order, where the mark was 75% and chance gives 50%. No other reagent or sort of surface was tested. Si(CH₃)₄, which doesn't react, lay above SiCl₄ on 5 of the 5 fluorides that have both values, where the mark was 5 of 6. No single step's measured barrier was found. RPBE has no dispersion term, so can put a state that dispersion binds, as it does a large adsorbed molecule, far too high. The methods' agreement is therefore also counted without it. A search with twice the effort and another seed led DFT to a highest saddle or a product over 0.1 eV lower in 8 of 28 repeated cases (by up to 1.19 eV), and to another sort of outcome in 3. On bare oxides alone, it found a lower one in 4 of 7. "], "members": [{"member": "Cl", "note": "F* + HCl → Cl* + HF.", "r²SCAN+rVV10": 0.27, "HSE06-D3(BJ)": 0.18, "rev-vdW-DF2": 0.28, "RPBE": 0.37, "ωB97M-V": 0.24}, {"member": "I", "note": "F* + HI → I* + HF.", "r²SCAN+rVV10": 0.36, "HSE06-D3(BJ)": 0.18, "rev-vdW-DF2": 0.38, "RPBE": 0.57, "ωB97M-V": 0.3}, {"member": "acac", "note": "F* + Hacac → acac* + HF. acac is acetylacetonate. The surface after is in the lowest form that was found with the ligand on that atom, and not the path's own. Its own record lists a doubt.", "r²SCAN+rVV10": -1.51, "rev-vdW-DF2": -1.31, "RPBE": -0.62, "HSE06-D3(BJ)": -1.51, "ωB97M-V": -1.58}, {"member": "hfac", "note": "F* + Hhfac → hfac* + HF. hfac is hexafluoroacetylacetonate. Its own record lists a doubt.", "r²SCAN+rVV10": -1.33, "HSE06-D3(BJ)": -1.12, "rev-vdW-DF2": -1.0, "RPBE": -0.05, "ωB97M-V": -1.32}], "agreement": {"margin": 0.03, "all methods but RPBE": {"on_each_member's_sign": {"agree": 4, "disagree": 0}, "on_each_pair's_order": {"agree": 5, "disagree": 0, "too_close_to_tell": 1}}, "all methods": {"on_each_member's_sign": {"agree": 4, "disagree": 0}, "on_each_pair's_order": {"agree": 5, "disagree": 0, "too_close_to_tell": 1}}, "HSE06-D3(BJ) against r²SCAN+rVV10": {"on_each_member's_sign": {"agree": 4, "disagree": 0}, "on_each_pair's_order": {"agree": 5, "disagree": 0, "too_close_to_tell": 1}, "mean_difference": -0.015, "mean_absolute_difference_as_percent_of_the_mean_size": 13.8, "mean_absolute_difference_in_changes_between_members_as_percent_of_their_mean_size": 17.5}, "rev-vdW-DF2 against r²SCAN+rVV10": {"on_each_member's_sign": {"agree": 4, "disagree": 0}, "on_each_pair's_order": {"agree": 6, "disagree": 0}, "mean_difference": 0.14, "mean_absolute_difference_as_percent_of_the_mean_size": 16.1, "mean_absolute_difference_in_changes_between_members_as_percent_of_their_mean_size": 15.8}, "ωB97M-V against r²SCAN+rVV10": {"on_each_member's_sign": {"agree": 4, "disagree": 0}, "on_each_pair's_order": {"agree": 6, "disagree": 0}, "mean_difference": -0.0375, "mean_absolute_difference_as_percent_of_the_mean_size": 4.9, "mean_absolute_difference_in_changes_between_members_as_percent_of_their_mean_size": 3.7}, "RPBE against r²SCAN+rVV10": {"on_each_member's_sign": {"agree": 4, "disagree": 0}, "on_each_pair's_order": {"agree": 6, "disagree": 0}, "mean_difference": 0.62, "mean_absolute_difference_as_percent_of_the_mean_size": 71.5, "mean_absolute_difference_in_changes_between_members_as_percent_of_their_mean_size": 58.5}}}]}